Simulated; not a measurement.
{"formula": "Rb2KBiBr6", "space_group": "P2_1/c", "property": "band gap", "method": {"name": "HSE06, without phonons or spin–orbit coupling, but for the values that name the coupling", "program": "dft", "known_error": "In our tests on 56 compounds of Tl, Pb or Bi, HSE06 without spin–orbit coupling missed the measured gap by 0.5 eV on average, and was usually too wide."}, "notes": ["The change that spin–orbit coupling makes to the gap is from HSE06 made self-consistent with it.", "In our tests on 16 gaps under 4 eV, HSE06 with the coupling was 0.2 eV narrower than measured on average, and it can be 1 eV narrower in an ionic crystal.", "Coordinates of k are in the reciprocal axes of the conventional cell."], "values": {"band_gap_eV": 4.41, "gap_type": "indirect", "valence_top_at": "zone-boundary point k = (0, 0.5, 0.5)", "conduction_bottom_at": "zone-boundary point k = (0.5, 0, 0)", "least_direct_gap_eV": 4.48, "least_direct_gap_at": "zone-boundary point k = (0.5, 0, 0)", "band_gap_with_spin_orbit_eV": 3.34, "least_direct_gap_with_spin_orbit_eV": 3.41}, "structure": {"cell": {"a": 7.668, "b": 8.534, "c": 13.586, "beta": 123.29}, "sites": [["Rb", "4e", 0.2119, 0.093, 0.751], ["K", "2a", 0, 0, 0], ["Bi", "2d", 0.5, 0, 0.5], ["Br", "4e", 0.1368, 0.1719, 0.4469], ["Br", "4e", 0.2785, 0.7079, 0.4402], ["Br", "4e", 0.383, 0.0364, 0.2624]], "relaxed_in": "r²SCAN+rVV10", "starting_structure": "a calculated one from the Alexandria database"}, "ground_state": {"method": "r²SCAN+rVV10", "program": "dft", "energy_above_hull_meV_per_atom": 13, "band_gap_eV": 3.94, "band_gap_with_spin_orbit_eV": 2.9, "magnetic_order": "none"}, "run_times": {"this_property": ["HSE06 single point with band energies (20 atoms, 8 k-points, bands at 5 k-points): 36 s on 32 vCPUs (Intel Xeon).", "HSE06 single point with band energies (20 atoms, 6 k-points, bands at 1 k-point): 22 s on 16 vCPUs (Intel Xeon).", "HSE06+SOC single point with band energies (20 atoms, 6 k-points, bands at 1 k-point): 70 s on 32 vCPUs (Intel Xeon).", "Together these used 62 vCPU-minutes."]}}